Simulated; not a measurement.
{"series": "On surfaces of HfF₄, a metal atom takes 4 H in exchange for the surface's halide", "what_changes": "the face or the site", "about": "These values are gathered from the members' own records, and the series may have further members that aren't given here. A pair of members is compared in the methods that have both. The methods disagree on it if two put it in opposite orders, each by more than any stated margin, and it's otherwise too close to tell if one is within that margin. Signs are counted likewise. A percentage is null where the mean size is within the margin. Agreement between methods doesn't show that they're right.", "quantities": [{"quantity": "the energy to take up the last ligand from its acid, in eV", "methods_and_checks": ["A model of a step in thermal atomic layer etching. Materials and reagents are varied systematically, so this pair needn't be a known or workable etch. Each value is the energy of its equation's right side less the left, so a large positive one is a very unfavourable step. What isn't in square brackets is a gas. Each gas is the one written molecule, though some would condense or form dimers, as those of Al and Ga do strongly. Plane-wave PAW DFT, with no zero-point terms. Learned potentials proposed the structures, r²SCAN+rVV10 converged them, and any other method is a single point on those. RPBE has no dispersion term, so can put a state that dispersion binds, as it does a large adsorbed molecule, far too high. This sort missed our check against the temperatures at which chlorosilanes and TiCl₄ begin to etch fluoride powders, which tests only an order. Over 17 cases, the energy of an atom's whole removal from one flat face in r²SCAN+rVV10 put 28 of 38 like pairs (74%) in the measured order, where the mark was 75% and chance gives 50%. Those cases rest on seven slabs, and no other ligand or sort of surface was tested. With two or more ligands on the atom, one search alone can miss a far lower form. "], "members": [{"member": "HfF₄(-111)", "note": "[Hf with 3 H] + H₂ → [Hf with 4 H] + HF. With 3 H, a form with a ligand on a neighbouring atom may lie lower. With 3 H, 1 H lies under the surface, and no way there was calculated. So that state's energy isn't that of binding on top. With 4 H, a form with a ligand on a neighbouring atom may lie lower. With 4 H, 2 H lie under the surface, and no way there was calculated. So that state's energy isn't that of binding on top. This slab ends otherwise than ZrF₄'s of the same face, with two terminal F on the site for one, so their difference isn't the element's.", "r²SCAN+rVV10": 2.09, "HSE06-D3(BJ)": 1.79, "rev-vdW-DF2": 1.91, "RPBE": 1.64, "ωB97M-V": 1.99}, {"member": "HfF₄(100)", "note": "[Hf with 3 H] + H₂ → [Hf with 4 H] + HF. With 3 H, a form with a ligand on a neighbouring atom may lie lower. With 3 H, 2 H lie under the surface, and no way there was calculated. So that state's energy isn't that of binding on top. With 4 H, a form with a ligand on a neighbouring atom may lie lower. With 4 H, 3 H lie under the surface, and no way there was calculated. So that state's energy isn't that of binding on top.", "r²SCAN+rVV10": 2.13, "HSE06-D3(BJ)": 1.9, "rev-vdW-DF2": 2.0, "RPBE": 1.88, "ωB97M-V": 2.09}, {"member": "HfF₄(100) with one added HfF₄ unit", "note": "[Hf with 3 H] + H₂ → [Hf with 4 H] + HF. It starts from a rebuilt surface, 0.09 eV below the prepared one in r²SCAN+rVV10, in which the Hf atom has 6 F as neighbours. HSE06-D3(BJ), rev-vdW-DF2 and above all RPBE put the prepared surface below the rebuilt one, which shifts their values wherever only one side is rebuilt. With 3 H, a form with a ligand on a neighbouring atom may lie lower. With 3 H, 1 H lies under the surface, and no way there was calculated. So that state's energy isn't that of binding on top. With 3 H, the Hf atom has moved 2.8 Å from its place in the rebuilt surface. With 4 H, a form with a ligand on a neighbouring atom may lie lower. With 4 H, 1 H lies under the surface, and no way there was calculated. So that state's energy isn't that of binding on top. With 4 H, the Hf atom has moved 2.8 Å from its place in the rebuilt surface.", "r²SCAN+rVV10": 1.94, "HSE06-D3(BJ)": 1.63, "rev-vdW-DF2": 1.76, "RPBE": 1.48, "ωB97M-V": 1.84}, {"member": "amorphous HfF₄", "note": "[Hf with 3 H] + H₂ → [Hf with 4 H] + HF. With 3 H, a form with a ligand on a neighbouring atom may lie lower. With 3 H, 2 H lie under the surface, and no way there was calculated. So that state's energy isn't that of binding on top. With 3 H, 1 of the surface's own F has gone to a new site, and that state's energy includes this, on which the methods can differ much. With 4 H, a form with a ligand on a neighbouring atom may lie lower. With 4 H, 2 H lie under the surface, and no way there was calculated. So that state's energy isn't that of binding on top. With 4 H, 1 of the surface's own F has gone to a new site, and that state's energy includes this, on which the methods can differ much. Its own record lists a doubt.", "r²SCAN+rVV10": 1.9, "HSE06-D3(BJ)": 1.59, "rev-vdW-DF2": 1.72, "RPBE": 1.43, "ωB97M-V": 1.83}], "agreement": {"margin": 0.03, "all methods but RPBE": {"on_each_member's_sign": {"agree": 4, "disagree": 0}, "on_each_pair's_order": {"agree": 5, "disagree": 0, "too_close_to_tell": 1}}, "all methods": {"on_each_member's_sign": {"agree": 4, "disagree": 0}, "on_each_pair's_order": {"agree": 5, "disagree": 0, "too_close_to_tell": 1}}, "HSE06-D3(BJ) against r²SCAN+rVV10": {"on_each_member's_sign": {"agree": 4, "disagree": 0}, "on_each_pair's_order": {"agree": 6, "disagree": 0}, "mean_difference": -0.287, "mean_absolute_difference_as_percent_of_the_mean_size": 14.3, "mean_absolute_difference_in_changes_between_members_as_percent_of_their_mean_size": 29.8}, "rev-vdW-DF2 against r²SCAN+rVV10": {"on_each_member's_sign": {"agree": 4, "disagree": 0}, "on_each_pair's_order": {"agree": 6, "disagree": 0}, "mean_difference": -0.167, "mean_absolute_difference_as_percent_of_the_mean_size": 8.3, "mean_absolute_difference_in_changes_between_members_as_percent_of_their_mean_size": 17.9}, "ωB97M-V against r²SCAN+rVV10": {"on_each_member's_sign": {"agree": 4, "disagree": 0}, "on_each_pair's_order": {"agree": 5, "disagree": 0, "too_close_to_tell": 1}, "mean_difference": -0.0775, "mean_absolute_difference_as_percent_of_the_mean_size": 3.8, "mean_absolute_difference_in_changes_between_members_as_percent_of_their_mean_size": 25.0}, "RPBE against r²SCAN+rVV10": {"on_each_member's_sign": {"agree": 4, "disagree": 0}, "on_each_pair's_order": {"agree": 6, "disagree": 0}, "mean_difference": -0.407, "mean_absolute_difference_as_percent_of_the_mean_size": 20.2, "mean_absolute_difference_in_changes_between_members_as_percent_of_their_mean_size": 79.8}}}, {"quantity": "the energy for the atom to leave with its ligands, in eV", "methods_and_checks": ["A model of a step in thermal atomic layer etching. Materials and reagents are varied systematically, so this pair needn't be a known or workable etch. Each value is the energy of its equation's right side less the left, so a large positive one is a very unfavourable step. What isn't in square brackets is a gas. Each gas is the one written molecule, though some would condense or form dimers, as those of Al and Ga do strongly. Plane-wave PAW DFT, with no zero-point terms. Learned potentials proposed the structures, r²SCAN+rVV10 converged them, and any other method is a single point on those. RPBE has no dispersion term, so can put a state that dispersion binds, as it does a large adsorbed molecule, far too high. This sort missed our check against the temperatures at which chlorosilanes and TiCl₄ begin to etch fluoride powders, which tests only an order. Over 17 cases, the energy of an atom's whole removal from one flat face in r²SCAN+rVV10 put 28 of 38 like pairs (74%) in the measured order, where the mark was 75% and chance gives 50%. Those cases rest on seven slabs, and no other ligand or sort of surface was tested. With two or more ligands on the atom, one search alone can miss a far lower form. "], "members": [{"member": "HfF₄(-111)", "note": "[Hf with 4 H] → [vacancy] + HfH₄. With 4 H, a form with a ligand on a neighbouring atom may lie lower. With 4 H, 2 H lie under the surface, and no way there was calculated. So that state's energy isn't that of binding on top. This slab ends otherwise than ZrF₄'s of the same face, with two terminal F on the site for one, so their difference isn't the element's.", "r²SCAN+rVV10": 4.13, "HSE06-D3(BJ)": 4.2, "rev-vdW-DF2": 3.9, "RPBE": 3.07, "ωB97M-V": 3.85}, {"member": "HfF₄(100)", "note": "[Hf with 4 H] → [vacancy] + HfH₄. With 4 H, a form with a ligand on a neighbouring atom may lie lower. With 4 H, 3 H lie under the surface, and no way there was calculated. So that state's energy isn't that of binding on top.", "r²SCAN+rVV10": 4.33, "HSE06-D3(BJ)": 4.14, "rev-vdW-DF2": 3.78, "RPBE": 2.26, "ωB97M-V": 4.13}, {"member": "HfF₄(100) with one added HfF₄ unit", "note": "[Hf with 4 H] → [vacancy] + HfH₄. It starts from a rebuilt surface, 0.09 eV below the prepared one in r²SCAN+rVV10, in which the Hf atom has 6 F as neighbours. HSE06-D3(BJ), rev-vdW-DF2 and above all RPBE put the prepared surface below the rebuilt one, which shifts their values wherever only one side is rebuilt. With 4 H, a form with a ligand on a neighbouring atom may lie lower. With 4 H, 1 H lies under the surface, and no way there was calculated. So that state's energy isn't that of binding on top. With 4 H, the Hf atom has moved 2.8 Å from its place in the rebuilt surface.", "r²SCAN+rVV10": 3.96, "HSE06-D3(BJ)": 3.87, "rev-vdW-DF2": 3.6, "RPBE": 2.51, "ωB97M-V": 3.71}, {"member": "amorphous HfF₄", "note": "[Hf with 4 H] → [vacancy] + HfH₄. With 4 H, a form with a ligand on a neighbouring atom may lie lower. With 4 H, 2 H lie under the surface, and no way there was calculated. So that state's energy isn't that of binding on top. With 4 H, 1 of the surface's own F has gone to a new site, and that state's energy includes this, on which the methods can differ much. Its own record lists a doubt.", "r²SCAN+rVV10": 4.36, "HSE06-D3(BJ)": 4.57, "rev-vdW-DF2": 4.14, "RPBE": 3.38, "ωB97M-V": 4.2}], "agreement": {"margin": 0.03, "all methods but RPBE": {"on_each_member's_sign": {"agree": 4, "disagree": 0}, "on_each_pair's_order": {"agree": 4, "disagree": 1, "too_close_to_tell": 1}}, "all methods": {"on_each_member's_sign": {"agree": 4, "disagree": 0}, "on_each_pair's_order": {"agree": 3, "disagree": 2, "too_close_to_tell": 1}}, "HSE06-D3(BJ) against r²SCAN+rVV10": {"on_each_member's_sign": {"agree": 4, "disagree": 0}, "on_each_pair's_order": {"agree": 4, "disagree": 1, "too_close_to_tell": 1}, "mean_difference": 0.0, "mean_absolute_difference_as_percent_of_the_mean_size": 3.3, "mean_absolute_difference_in_changes_between_members_as_percent_of_their_mean_size": 97.1}, "rev-vdW-DF2 against r²SCAN+rVV10": {"on_each_member's_sign": {"agree": 4, "disagree": 0}, "on_each_pair's_order": {"agree": 4, "disagree": 1, "too_close_to_tell": 1}, "mean_difference": -0.34, "mean_absolute_difference_as_percent_of_the_mean_size": 8.1, "mean_absolute_difference_in_changes_between_members_as_percent_of_their_mean_size": 80.0}, "ωB97M-V against r²SCAN+rVV10": {"on_each_member's_sign": {"agree": 4, "disagree": 0}, "on_each_pair's_order": {"agree": 5, "disagree": 0, "too_close_to_tell": 1}, "mean_difference": -0.223, "mean_absolute_difference_as_percent_of_the_mean_size": 5.3, "mean_absolute_difference_in_changes_between_members_as_percent_of_their_mean_size": 29.3}, "RPBE against r²SCAN+rVV10": {"on_each_member's_sign": {"agree": 4, "disagree": 0}, "on_each_pair's_order": {"agree": 3, "disagree": 2, "too_close_to_tell": 1}, "mean_difference": -1.39, "mean_absolute_difference_as_percent_of_the_mean_size": 33.1, "mean_absolute_difference_in_changes_between_members_as_percent_of_their_mean_size": 261.4}}}, {"quantity": "the energy of the whole removal from this site, in eV", "methods_and_checks": ["A model of a step in thermal atomic layer etching. Materials and reagents are varied systematically, so this pair needn't be a known or workable etch. Each value is the energy of its equation's right side less the left, so a large positive one is a very unfavourable step. What isn't in square brackets is a gas. Each gas is the one written molecule, though some would condense or form dimers, as those of Al and Ga do strongly. Plane-wave PAW DFT, with no zero-point terms. Learned potentials proposed the structures, r²SCAN+rVV10 converged them, and any other method is a single point on those. RPBE has no dispersion term, so can put a state that dispersion binds, as it does a large adsorbed molecule, far too high. This sort missed our check against the temperatures at which chlorosilanes and TiCl₄ begin to etch fluoride powders, which tests only an order. Over 17 cases, the energy of an atom's whole removal from one flat face in r²SCAN+rVV10 put 28 of 38 like pairs (74%) in the measured order, where the mark was 75% and chance gives 50%. Those cases rest on seven slabs, and no other ligand or sort of surface was tested. With two or more ligands on the atom, one search alone can miss a far lower form. "], "members": [{"member": "HfF₄(-111)", "note": "[surface] + 4 H₂ → [vacancy] + HfH₄ + 4 HF. This slab ends otherwise than ZrF₄'s of the same face, with two terminal F on the site for one, so their difference isn't the element's.", "r²SCAN+rVV10": 12.59, "HSE06-D3(BJ)": 11.6, "rev-vdW-DF2": 11.76, "RPBE": 10.1, "ωB97M-V": 11.96}, {"member": "HfF₄(100)", "note": "[surface] + 4 H₂ → [vacancy] + HfH₄ + 4 HF.", "r²SCAN+rVV10": 13.27, "HSE06-D3(BJ)": 12.04, "rev-vdW-DF2": 12.1, "RPBE": 9.74, "ωB97M-V": 12.7}, {"member": "HfF₄(100) with one added HfF₄ unit", "note": "[surface] + 4 H₂ → [vacancy] + HfH₄ + 4 HF. It starts from a rebuilt surface, 0.09 eV below the prepared one in r²SCAN+rVV10, in which the Hf atom has 6 F as neighbours. HSE06-D3(BJ), rev-vdW-DF2 and above all RPBE put the prepared surface below the rebuilt one, which shifts their values wherever only one side is rebuilt.", "r²SCAN+rVV10": 11.84, "HSE06-D3(BJ)": 10.42, "rev-vdW-DF2": 10.68, "RPBE": 8.15, "ωB97M-V": 11.28}, {"member": "amorphous HfF₄", "note": "[surface] + 4 H₂ → [vacancy] + HfH₄ + 4 HF. Its own record lists a doubt.", "r²SCAN+rVV10": 12.62, "HSE06-D3(BJ)": 11.53, "rev-vdW-DF2": 11.64, "RPBE": 9.65, "ωB97M-V": 12.07}], "agreement": {"margin": 0.03, "all methods but RPBE": {"on_each_member's_sign": {"agree": 4, "disagree": 0}, "on_each_pair's_order": {"agree": 5, "disagree": 1}}, "all methods": {"on_each_member's_sign": {"agree": 4, "disagree": 0}, "on_each_pair's_order": {"agree": 4, "disagree": 2}}, "HSE06-D3(BJ) against r²SCAN+rVV10": {"on_each_member's_sign": {"agree": 4, "disagree": 0}, "on_each_pair's_order": {"agree": 5, "disagree": 0, "too_close_to_tell": 1}, "mean_difference": -1.18, "mean_absolute_difference_as_percent_of_the_mean_size": 9.4, "mean_absolute_difference_in_changes_between_members_as_percent_of_their_mean_size": 33.1}, "rev-vdW-DF2 against r²SCAN+rVV10": {"on_each_member's_sign": {"agree": 4, "disagree": 0}, "on_each_pair's_order": {"agree": 5, "disagree": 0, "too_close_to_tell": 1}, "mean_difference": -1.03, "mean_absolute_difference_as_percent_of_the_mean_size": 8.2, "mean_absolute_difference_in_changes_between_members_as_percent_of_their_mean_size": 27.8}, "ωB97M-V against r²SCAN+rVV10": {"on_each_member's_sign": {"agree": 4, "disagree": 0}, "on_each_pair's_order": {"agree": 5, "disagree": 0, "too_close_to_tell": 1}, "mean_difference": -0.577, "mean_absolute_difference_as_percent_of_the_mean_size": 4.6, "mean_absolute_difference_in_changes_between_members_as_percent_of_their_mean_size": 5.8}, "RPBE against r²SCAN+rVV10": {"on_each_member's_sign": {"agree": 4, "disagree": 0}, "on_each_pair's_order": {"agree": 4, "disagree": 1, "too_close_to_tell": 1}, "mean_difference": -3.17, "mean_absolute_difference_as_percent_of_the_mean_size": 25.2, "mean_absolute_difference_in_changes_between_members_as_percent_of_their_mean_size": 96.3}}}, {"quantity": "the energy to take up the last ligand from another reagent, in eV", "methods_and_checks": ["A model of a step in thermal atomic layer etching. Materials and reagents are varied systematically, so this pair needn't be a known or workable etch. Each value is the energy of its equation's right side less the left, so a large positive one is a very unfavourable step. What isn't in square brackets is a gas. Each gas is the one written molecule, though some would condense or form dimers, as those of Al and Ga do strongly. Plane-wave PAW DFT, with no zero-point terms. Learned potentials proposed the structures, r²SCAN+rVV10 converged them, and any other method is a single point on those. RPBE has no dispersion term, so can put a state that dispersion binds, as it does a large adsorbed molecule, far too high. This sort missed our check against the temperatures at which chlorosilanes and TiCl₄ begin to etch fluoride powders, which tests only an order. Over 17 cases, the energy of an atom's whole removal from one flat face in r²SCAN+rVV10 put 28 of 38 like pairs (74%) in the measured order, where the mark was 75% and chance gives 50%. Those cases rest on seven slabs, and no other ligand or sort of surface was tested. With two or more ligands on the atom, one search alone can miss a far lower form. "], "members": [{"member": "HfF₄(-111)", "note": "[Hf with 3 H] + SiH₄ → [Hf with 4 H] + SiH₃F. With 3 H, a form with a ligand on a neighbouring atom may lie lower. With 3 H, 1 H lies under the surface, and no way there was calculated. So that state's energy isn't that of binding on top. With 4 H, a form with a ligand on a neighbouring atom may lie lower. With 4 H, 2 H lie under the surface, and no way there was calculated. So that state's energy isn't that of binding on top. This slab ends otherwise than ZrF₄'s of the same face, with two terminal F on the site for one, so their difference isn't the element's.", "r²SCAN+rVV10": 0.94, "HSE06-D3(BJ)": 0.79, "rev-vdW-DF2": 0.81, "RPBE": 0.67, "ωB97M-V": 0.88}, {"member": "HfF₄(100)", "note": "[Hf with 3 H] + SiH₄ → [Hf with 4 H] + SiH₃F. With 3 H, a form with a ligand on a neighbouring atom may lie lower. With 3 H, 2 H lie under the surface, and no way there was calculated. So that state's energy isn't that of binding on top. With 4 H, a form with a ligand on a neighbouring atom may lie lower. With 4 H, 3 H lie under the surface, and no way there was calculated. So that state's energy isn't that of binding on top.", "r²SCAN+rVV10": 0.98, "HSE06-D3(BJ)": 0.9, "rev-vdW-DF2": 0.9, "RPBE": 0.91, "ωB97M-V": 0.99}, {"member": "HfF₄(100) with one added HfF₄ unit", "note": "[Hf with 3 H] + SiH₄ → [Hf with 4 H] + SiH₃F. It starts from a rebuilt surface, 0.09 eV below the prepared one in r²SCAN+rVV10, in which the Hf atom has 6 F as neighbours. HSE06-D3(BJ), rev-vdW-DF2 and above all RPBE put the prepared surface below the rebuilt one, which shifts their values wherever only one side is rebuilt. With 3 H, a form with a ligand on a neighbouring atom may lie lower. With 3 H, 1 H lies under the surface, and no way there was calculated. So that state's energy isn't that of binding on top. With 3 H, the Hf atom has moved 2.8 Å from its place in the rebuilt surface. With 4 H, a form with a ligand on a neighbouring atom may lie lower. With 4 H, 1 H lies under the surface, and no way there was calculated. So that state's energy isn't that of binding on top. With 4 H, the Hf atom has moved 2.8 Å from its place in the rebuilt surface.", "r²SCAN+rVV10": 0.78, "HSE06-D3(BJ)": 0.63, "rev-vdW-DF2": 0.66, "RPBE": 0.5, "ωB97M-V": 0.74}, {"member": "amorphous HfF₄", "note": "[Hf with 3 H] + SiH₄ → [Hf with 4 H] + SiH₃F. With 3 H, a form with a ligand on a neighbouring atom may lie lower. With 3 H, 2 H lie under the surface, and no way there was calculated. So that state's energy isn't that of binding on top. With 3 H, 1 of the surface's own F has gone to a new site, and that state's energy includes this, on which the methods can differ much. With 4 H, a form with a ligand on a neighbouring atom may lie lower. With 4 H, 2 H lie under the surface, and no way there was calculated. So that state's energy isn't that of binding on top. With 4 H, 1 of the surface's own F has gone to a new site, and that state's energy includes this, on which the methods can differ much. Its own record lists a doubt.", "r²SCAN+rVV10": 0.75, "HSE06-D3(BJ)": 0.59, "rev-vdW-DF2": 0.62, "RPBE": 0.45, "ωB97M-V": 0.73}], "agreement": {"margin": 0.03, "all methods but RPBE": {"on_each_member's_sign": {"agree": 4, "disagree": 0}, "on_each_pair's_order": {"agree": 5, "disagree": 0, "too_close_to_tell": 1}}, "all methods": {"on_each_member's_sign": {"agree": 4, "disagree": 0}, "on_each_pair's_order": {"agree": 5, "disagree": 0, "too_close_to_tell": 1}}, "HSE06-D3(BJ) against r²SCAN+rVV10": {"on_each_member's_sign": {"agree": 4, "disagree": 0}, "on_each_pair's_order": {"agree": 5, "disagree": 0, "too_close_to_tell": 1}, "mean_difference": -0.135, "mean_absolute_difference_as_percent_of_the_mean_size": 15.7, "mean_absolute_difference_in_changes_between_members_as_percent_of_their_mean_size": 28.2}, "rev-vdW-DF2 against r²SCAN+rVV10": {"on_each_member's_sign": {"agree": 4, "disagree": 0}, "on_each_pair's_order": {"agree": 5, "disagree": 0, "too_close_to_tell": 1}, "mean_difference": -0.115, "mean_absolute_difference_as_percent_of_the_mean_size": 13.3, "mean_absolute_difference_in_changes_between_members_as_percent_of_their_mean_size": 18.8}, "ωB97M-V against r²SCAN+rVV10": {"on_each_member's_sign": {"agree": 4, "disagree": 0}, "on_each_pair's_order": {"agree": 5, "disagree": 0, "too_close_to_tell": 1}, "mean_difference": -0.0275, "mean_absolute_difference_as_percent_of_the_mean_size": 3.8, "mean_absolute_difference_in_changes_between_members_as_percent_of_their_mean_size": 27.1}, "RPBE against r²SCAN+rVV10": {"on_each_member's_sign": {"agree": 4, "disagree": 0}, "on_each_pair's_order": {"agree": 5, "disagree": 0, "too_close_to_tell": 1}, "mean_difference": -0.23, "mean_absolute_difference_as_percent_of_the_mean_size": 26.7, "mean_absolute_difference_in_changes_between_members_as_percent_of_their_mean_size": 82.4}}}, {"quantity": "the energy of the whole removal from this site by that reagent, in eV", "methods_and_checks": ["A model of a step in thermal atomic layer etching. Materials and reagents are varied systematically, so this pair needn't be a known or workable etch. Each value is the energy of its equation's right side less the left, so a large positive one is a very unfavourable step. What isn't in square brackets is a gas. Each gas is the one written molecule, though some would condense or form dimers, as those of Al and Ga do strongly. Plane-wave PAW DFT, with no zero-point terms. Learned potentials proposed the structures, r²SCAN+rVV10 converged them, and any other method is a single point on those. RPBE has no dispersion term, so can put a state that dispersion binds, as it does a large adsorbed molecule, far too high. This sort missed our check against the temperatures at which chlorosilanes and TiCl₄ begin to etch fluoride powders, which tests only an order. Over 17 cases, the energy of an atom's whole removal from one flat face in r²SCAN+rVV10 put 28 of 38 like pairs (74%) in the measured order, where the mark was 75% and chance gives 50%. Those cases rest on seven slabs, and no other ligand or sort of surface was tested. With two or more ligands on the atom, one search alone can miss a far lower form. "], "members": [{"member": "HfF₄(-111)", "note": "[surface] + 4 SiH₄ → [vacancy] + HfH₄ + 4 SiH₃F. This slab ends otherwise than ZrF₄'s of the same face, with two terminal F on the site for one, so their difference isn't the element's.", "r²SCAN+rVV10": 7.96, "HSE06-D3(BJ)": 7.61, "rev-vdW-DF2": 7.36, "RPBE": 6.2, "ωB97M-V": 7.55}, {"member": "HfF₄(100)", "note": "[surface] + 4 SiH₄ → [vacancy] + HfH₄ + 4 SiH₃F.", "r²SCAN+rVV10": 8.65, "HSE06-D3(BJ)": 8.04, "rev-vdW-DF2": 7.7, "RPBE": 5.85, "ωB97M-V": 8.28}, {"member": "HfF₄(100) with one added HfF₄ unit", "note": "[surface] + 4 SiH₄ → [vacancy] + HfH₄ + 4 SiH₃F. It starts from a rebuilt surface, 0.09 eV below the prepared one in r²SCAN+rVV10, in which the Hf atom has 6 F as neighbours. HSE06-D3(BJ), rev-vdW-DF2 and above all RPBE put the prepared surface below the rebuilt one, which shifts their values wherever only one side is rebuilt.", "r²SCAN+rVV10": 7.21, "HSE06-D3(BJ)": 6.42, "rev-vdW-DF2": 6.28, "RPBE": 4.26, "ωB97M-V": 6.87}, {"member": "amorphous HfF₄", "note": "[surface] + 4 SiH₄ → [vacancy] + HfH₄ + 4 SiH₃F. Its own record lists a doubt.", "r²SCAN+rVV10": 7.99, "HSE06-D3(BJ)": 7.54, "rev-vdW-DF2": 7.24, "RPBE": 5.75, "ωB97M-V": 7.65}], "agreement": {"margin": 0.03, "all methods but RPBE": {"on_each_member's_sign": {"agree": 4, "disagree": 0}, "on_each_pair's_order": {"agree": 5, "disagree": 1}}, "all methods": {"on_each_member's_sign": {"agree": 4, "disagree": 0}, "on_each_pair's_order": {"agree": 4, "disagree": 2}}, "HSE06-D3(BJ) against r²SCAN+rVV10": {"on_each_member's_sign": {"agree": 4, "disagree": 0}, "on_each_pair's_order": {"agree": 5, "disagree": 0, "too_close_to_tell": 1}, "mean_difference": -0.55, "mean_absolute_difference_as_percent_of_the_mean_size": 6.9, "mean_absolute_difference_in_changes_between_members_as_percent_of_their_mean_size": 34.0}, "rev-vdW-DF2 against r²SCAN+rVV10": {"on_each_member's_sign": {"agree": 4, "disagree": 0}, "on_each_pair's_order": {"agree": 5, "disagree": 0, "too_close_to_tell": 1}, "mean_difference": -0.807, "mean_absolute_difference_as_percent_of_the_mean_size": 10.2, "mean_absolute_difference_in_changes_between_members_as_percent_of_their_mean_size": 28.3}, "ωB97M-V against r²SCAN+rVV10": {"on_each_member's_sign": {"agree": 4, "disagree": 0}, "on_each_pair's_order": {"agree": 5, "disagree": 0, "too_close_to_tell": 1}, "mean_difference": -0.365, "mean_absolute_difference_as_percent_of_the_mean_size": 4.6, "mean_absolute_difference_in_changes_between_members_as_percent_of_their_mean_size": 5.5}, "RPBE against r²SCAN+rVV10": {"on_each_member's_sign": {"agree": 4, "disagree": 0}, "on_each_pair's_order": {"agree": 4, "disagree": 1, "too_close_to_tell": 1}, "mean_difference": -2.44, "mean_absolute_difference_as_percent_of_the_mean_size": 30.7, "mean_absolute_difference_in_changes_between_members_as_percent_of_their_mean_size": 94.9}}}]}